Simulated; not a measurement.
{"step": "AlH(CH3)2Cl* + Ti(CH3)Cl2* → Al(CH3)2Cl* + TiH(CH3)Cl2*", "face": "Al₃Ti(110)", "about": "Part of a network of reactions for the thermal atomic layer deposition of Al3Ti on itself. The slab was cut from the crystal at rev-vdW-DF2's lattice (a = 3.833, c = 8.610 Å), and is 8.1 Å thick, with its lowest 57% of atoms held and Al outermost. In rev-vdW-DF2 it had the lowest surface energy of 23 endings of 9 low-index faces that aren't polar, each in its smallest cell, at chemical potentials midway between those of the film's equilibria with its two neighbouring solids. In rev-vdW-DF2's tests of this slab with Cl, CO and an adatom, a finer k-mesh than the energies' moved an energy of adsorption by up to 0.03 eV (1.9%), a wider cell (where the site was the same) by 0.007 eV (0.5%), and more held layers by 0.07 eV (4.5%), where the percentages are of those energies' mean size.", "method": "Plane-wave PAW DFT in our DFT code. rev-vdW-DF2 made the structures and vibrations, from starts that learned potentials proposed, and r²SCAN+rVV10, optB88-vdW and RPBE are single points on those structures. optB88-vdW is close kin to rev-vdW-DF2, so their agreement shows little, and RPBE has no dispersion, so it binds large fragments too weakly. A star marks what is adsorbed. Each fragment is alone in its cell on a clean face, where a film that grows is crowded and rough. Energies are electronic, with no zero-point energy unless they say so. The slab is Al66Ti18, with its lowest 48 atoms held, in a cell of 1.40 nm² by 27.5 Å, with a dipole correction. Its k-mesh is 2×2 shifted for structures and 3×3 shifted for energies, which are extrapolated from a Gaussian smearing of 0.2 eV. Each energy had a search for lower electronic states. rev-vdW-DF2's also tested for a magnet, and the other methods have spin only where it found one. Wavenumbers are with the slab held still, so by the reduced mass the stretch of a bond to one of its atoms is too low, by up to about half where that atom is much the lighter. Reactants and products are each at their lowest found, and apart, from runs that aren't among those timed here. For a metal complex that any cycle doses, a whole silane, H2, O2, O3 and N2O, that is only among the forms in which it lands from the gas. Atoms count as bonded within 1.22 times the sum of their covalent radii plus 0.1 Å, and hollows of different stacking aren't told apart.", "search": "The learned potential PET-MAD began 36 scans and 80 guesses with the bonds half made, and refined the lowest, which it also tried at 24 other places. Another learned potential climbed from 32 copies of the lowest tops. DFT tried 3 of the lowest paths, and a lower one may exist. Moves between sites and conformers are taken to be faster than the step. One calculator jumped between all these structures, which is the likely cause of any warning on its trajectory's energy.", "known_errors": ["Against 15 barriers of small molecules on Ru, Rh, Ir and NiAl, derived from measurements (three are those of functionals that match molecular beams, one of them RPBE), the mean absolute error was 0.41 eV (46% of the mean size) in rev-vdW-DF2, 0.50 (55%) in r²SCAN+rVV10, 0.35 (39%) in optB88-vdW and 0.16 (18%) in RPBE. On average rev-vdW-DF2 put the 7 from the gas 0.56 eV (77%) too low, the 5 splittings on the surface 0.29 eV (31%) too low and the 3 recombinations 0.28 eV (22%) too high. In rev-vdW-DF2, 29 differences between them of over 0.2 eV (0.87 on average) were 58% off, and 86% had the right sign. So rev-vdW-DF2 missed our pass mark (0.2 eV and 25%, with differences under 50% off and 85% right in sign). RPBE met it. Trends between faces are barely tested. No measured case had a halogen, a precursor or a large ligand, or was on Mo or a silicide.", "In all 26 whole reactions that were checked against tabulated enthalpies (of metal halides, carbonyls and RuO₄), all four methods put the way from the gaseous precursor to the film too far uphill, by a mean 1.6 to 1.9 eV a molecule (47% to 57% of the mean size). Their spread doesn't show this error, and how it's shared among the steps is unknown.", "A random 162 steps were searched again on PET-MAD alone, about three times as hard and from another seed. In rev-vdW-DF2 its top was over 0.1 eV lower (about 14% of a typical barrier) in 24, and that much higher in 11. Only 10 of the lower ones were converged saddles that lead to the products, and those were at most 0.5 eV lower.", "As a test of the program alone, VASP made r²SCAN+rVV10 single points on the same structures for 1099 steps of smaller fragments without spin. Its barriers differed from our DFT code's by a mean 0.004 eV (0.6% of their mean size), and by at most 0.03."], "outcome": "On the lowest proposed path DFT couldn't converge this step's saddle, so the barrier is only an estimate, which may be too high or too low. The top is no stationary point: DFT relaxed it with its reacting coordinates held where PET-MAD's path was highest, and with springs on any other bond within the adsorbate that was about to part. ", "reaction_energy_eV": {"rev-vdW-DF2": -0.23, "r²SCAN+rVV10": -0.02, "optB88-vdW": -0.24, "RPBE": -0.26, "range": "0.24 eV, 128% of their mean size (0.22 eV without RPBE)", "signs": "too near zero to tell"}, "in_rev-vdW-DF2": {"apart": {"AlH(CH3)2Cl*": "Al to 2 Al and 1 Ti; C to 1 Al; Cl to 1 Al; H to 1 Al and 1 Ti", "Ti(CH3)Cl2*": "Ti to 4 Al and 1 Ti; C to 1 Al; Cl to 1 Al (×2)", "Al(CH3)2Cl*": "Al to 4 Al and 1 Ti; Cl to 2 Al", "TiH(CH3)Cl2*": "Ti to 4 Al and 1 Ti; C to 1 Al; Cl to 1 Al (×2); H to 1 Al"}, "at_the_top": {"bonds_to_the_slab_Å": {"Al1–Al(s)": [2.62, 3.05], "Al1–Ti(s)": [2.87], "C6–Al(s)": [2.12], "H11–Al(s)": [1.8, 1.88], "Ti12–Al(s)": [2.82, 2.84, 3.05, 3.05, 3.1], "C13–Al(s)": [2.18], "Cl17–Al(s)": [2.27], "Cl18–Al(s)": [2.33]}, "own_bonds_Å": {"Al1–C2": 1.99, "Al1–C6": 2.38, "Al1–Cl10": 2.39, "Cl10–Ti12": 2.44, "H11–Ti12": 1.76, "Ti12–C13": 2.29, "Ti12–Cl17": 2.65, "Ti12–Cl18": 2.52}, "bader_charge_e": -2.72, "bader_charges_e": {"Al1": 1.34, "C2": -0.69, "C6": -0.85, "Cl10": -0.77, "Ti12": 1.42, "C13": -0.7, "Cl17": -0.79, "Cl18": -0.79}, "work_function_eV": {"clean": 4.3, "with_it": 4.42}, "d_band_centre_of_the_bonded_atoms_when_clean_eV": 1.23, "moment_of_the_cell_μB": 0.71, "largest_move_of_a_slab_atom_Å": 0.46, "wavenumbers_cm-1": "576i 48 68 75 80 98 113 128 131 136 144 153 159 183 189 203 209 221 239 247 255 263 276 323 348 383 394 578 584 589 639 645 660 675 1171 1181 1199 1212 1344 1376 1382 1386 1392 1402 1562 2796 2902 2910 2913 2975 2986 2995 3011 3020", "structure_Å": "Al1 0.00 0.00 1.61; C2 1.17 -1.03 2.84; H3 1.07 -2.12 2.78; H4 2.23 -0.78 2.65; H5 0.94 -0.74 3.88; C6 1.08 2.03 2.22; H7 2.15 1.83 2.40; H8 0.53 1.70 3.12; H9 0.94 3.13 2.22; Cl10 -1.77 0.71 3.06; H11 -2.84 -1.26 0.03; Ti12 -3.28 -0.40 1.50; C13 -4.97 -1.79 2.18; H14 -4.37 -1.47 3.07; H15 -5.95 -1.29 2.26; H16 -5.10 -2.87 2.37; Cl17 -1.96 -2.50 2.44; Cl18 -4.87 1.37 2.36; Ti(s) -0.69 -0.26 -1.17; Al(s) 0.74 2.04 0.13; Al(s) 0.70 -2.44 -0.09; Al(s) -3.46 -0.09 -1.30; Al(s) -1.97 -2.82 0.19; Al(s) -4.73 1.97 0.12; Al(s) -2.04 1.93 -0.03; Al(s) -4.73 -2.39 0.10"}}, "doubts": ["Some of these results are doubtful; see the notes after them."], "notes_on_the_results": {"doubts": ["Ti(CH3)Cl2* has a moment in r²SCAN+rVV10 that differs from rev-vdW-DF2's by over 2 μB, so that energy may include the slab's own magnetism.", "The top had the program's warning on its electronic state: unconfirmed state."]}, "run_times": ["a search for a fragment's poses with the learned potential PET-MAD (95 atoms): 455 s on 16 vCPUs (AMD EPYC).", "a search for a step's saddles with the learned potential PET-MAD (102 atoms): 5,237 s on 16 vCPUs (Intel Xeon).", "rev-vdW-DF2 search for a saddle and its ends in our DFT code, with the learned potential PET-MAD choosing the steps (102 atoms): 2,437 s on 16 vCPUs (AMD EPYC).", "rev-vdW-DF2 relaxation of a slab in our DFT code (84 atoms): 22 s on 16 vCPUs (AMD EPYC).", "rev-vdW-DF2 single point on a slab in our DFT code, with a search for lower electronic states, 2 runs (84 atoms): 15 to 220 s each on 16 vCPUs (AMD EPYC).", "r²SCAN+rVV10 single point on a slab in our DFT code, with a search for lower electronic states (84 atoms): 85 s on 16 vCPUs (AMD EPYC).", "optB88-vdW single point on a slab in our DFT code, with a search for lower electronic states (84 atoms): 29 s on 16 vCPUs (AMD EPYC).", "RPBE single point on a slab in our DFT code, with a search for lower electronic states (84 atoms): 21 s on 16 vCPUs (AMD EPYC).", "searches for saddles and their ends with a learned potential, and not DFT (102 atoms): 11 s on one shared H100.", "rev-vdW-DF2 single point on a slab in our DFT code, with a search for lower electronic states (102 atoms): 285 s on 32 vCPUs (Intel Xeon).", "r²SCAN+rVV10 single point on a slab in our DFT code, with a search for lower electronic states (102 atoms): 1,605 s on 32 vCPUs (Intel Xeon).", "optB88-vdW single point on a slab in our DFT code, with a search for lower electronic states (102 atoms): 92 s on 32 vCPUs (AMD EPYC).", "RPBE single point on a slab in our DFT code, with a search for lower electronic states (102 atoms): 105 s on 32 vCPUs (AMD EPYC).", "rev-vdW-DF2 force constants of an adsorbate by finite differences in our DFT code, 3 runs (102 atoms): 1,121 to 3,558 s each on 16 vCPUs (Intel Xeon)."]}